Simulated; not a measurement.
{"formula": "HfCuBi", "space_group": "I4/mmm", "property": "plasma frequency and Fermi velocity", "method": {"name": "r²SCAN+rVV10", "program": "The DFT code and BoltzTraP2 26.3.1", "known_error": "In our tests on 28 metals, its plasma frequencies missed the measured ones by 13% in the median and were mostly too high, most of all in the magnets Fe and FeSn, at 1.7 and 2.6 times the measured."}, "notes": ["BoltzTraP2 interpolated the bands from 1054 irreducible k-points. The sums over the Fermi surface are at 300 K, without spin–orbit coupling. The plasma frequency is Drude's, unscreened. All electrons are taken to have one mean free path λ, which isn't calculated. Correlations that make electrons heavier are left out."], "structure": {"cell": {"a": 3.162, "c": 26.628}, "sites": [["Hf", "4e", 0, 0, 0.1668], ["Cu", "4e", 0, 0, 0.2723], ["Bi", "4e", 0, 0, 0.4213]], "relaxed_in": "r²SCAN+rVV10", "starting_structure": "a calculated one from the Alexandria database"}, "values": {"plasma_frequency_eV": 3.52, "rms_fermi_velocity_1e5_m_per_s": 4.89, "resistivity_times_mean_free_path_1e-16_ohm_m2": 21.8, "lowest_plasma_frequency_eV": 1.17, "highest_plasma_frequency_eV": 4.23, "resistivity_times_mean_free_path_along_best_axis_1e-16_ohm_m2": 15.0, "resistivity_times_mean_free_path_along_worst_axis_1e-16_ohm_m2": 238}, "ground_state": {"method": "r²SCAN+rVV10", "program": "dft", "energy_above_hull_meV_per_atom": 106, "magnetic_order": "none"}, "notes_on_the_results": {"notes": ["The plasma frequency is 4.23 eV in the ab plane and 1.17 along c, with a root mean square of 3.52. On their own k-mesh, these sums have 0.44 states per eV and atom at the Fermi level.", "The resistivity times λ is 15.0 × 10⁻¹⁶ Ω m² in the ab plane and 238 along c, with a harmonic mean of 21.8."]}, "run_times": {"this_property": ["r²SCAN+rVV10 single point with band energies (6 atoms, 324 k-points, bands at 72 k-points): 15 s on 4 vCPUs (AMD EPYC).", "r²SCAN+rVV10 single point with band energies, 6 runs (6 atoms, 324 k-points): from 12 s to 19 s (both of those: bands at 320 k-points) on 16 vCPUs (AMD EPYC), summing to 86 s.", "BoltzTraP2, band interpolation and Boltzmann transport, 4 runs (6 atoms): from 3 s (3 bands, 72 irreducible k-points) to 10 s (4 bands, 1,054 irreducible k-points) on 4 vCPUs (Intel Xeon), summing to 22 s.", "Together these used 25 vCPU-minutes."]}}